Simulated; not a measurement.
{"material": "amorphous SiO₂/largely crystalline HfO₂ with an oxide layer of 50% Nb and 50% P", "family": "dipole layers between amorphous silica and largely crystalline hafnia", "design": {"dopant": "P", "codopant": "Nb", "share": 50}, "added_cations_1e14_per_cm2": {"Nb": 3.63, "P": 3.63}, "method": "Learned potentials made this structure. NEP89 quenched the two films, and PET-MAD relaxed them, and then, with every mass set to 25 u, melted the middle of the stack at 5000 K, held it at 3200 K for 4.5 ps, cooled it to 1400 K in 9 ps and then to 100 K, and relaxed it. r²SCAN at 500 eV (PAW, Γ point, dipole correction) then relaxed it for up to 12 steps, towards 0.12 eV/Å. Atoms tagged 0 stayed where the potentials put them, and those tagged 2 moved as one body. The undoped stacks' and crystalline oxides' values were calculated beforehand in the DFT code, with the same PAW files. A threshold shift is the vacuum step of a blank, which is the same stack with a layer of HfO₂, less this stack's. In trials with P alone, no chain of bonds joined the silica to the hafnia in 3 of 16 cells. The shift of such a cell is that of two separate faces with the oxide between them, and not of a bonded gate stack.", "check_against_measurements": "This method missed its check: for six elements, differences between mean shifts were 0.32 V off, where 0.25 was allowed and predicting no change gives 0.44. That supports a large change's direction, and not its size. The other quantities are unchecked. No measured shift was compared for Nb. No measured shift was compared for P.", "limits": "There is no silicon channel, gate metal or fixed charge, and the layer was put at the interface by hand. The potentials have no explicit long-range electrostatics. PET-MAD's energies favour large dipoles more than r²SCAN's do, so it probably exaggerates differences between layers. The slab's free faces can set its gap. The melt's height is fixed by an assumed volume for each oxide, which the added thickness mostly repeats.", "note": "This is one small glass. Its step scatters from glass to glass by 0.6 to 1.2 V, depending on the layer, so only the mean of many is a prediction. A state's shares are as the DFT code divides it among the atoms, and another division would give other shares.", "zero_of_the_shifts": "The blank only adds HfO₂ to HfO₂, which should shift nothing, yet its vacuum step lies 0.26 ± 0.05 V from that of the stack with no layer, for an unknown cause. So the zero of these shifts is unsure by about that much, and those from the blank were mostly more negative than the measured ones.", "threshold_shift_of_all_cells_V": {"mean": -0.368, "standard_error": 0.099, "cells": 125, "mean_from_the_stack_with_no_layer": -0.098}, "r2SCAN": {"vacuum_step_hafnia_less_silica_eV": -0.794, "slab_gap_eV": 2.757, "highest_filled_state_shares": {"O": 0.95, "Si": 0.0, "Hf": 0.05, "Nb": 0.0, "P": 0.0}, "lowest_empty_state_shares": {"O": 0.32, "Si": 0.01, "Hf": 0.02, "Nb": 0.64, "P": 0.0}, "threshold_shift_V": -0.351, "largest_force_left_eV_per_angstrom": 0.167, "dopants": {"Nb": {"effective_coordination_number": 4.43, "oxygen_bond_angstrom": 1.892, "share_of_its_oxygens_on_Si": 0.27, "share_of_its_oxygens_on_Hf": 0.27}, "P": {"effective_coordination_number": 3.91, "oxygen_bond_angstrom": 1.539, "share_of_its_oxygens_on_Si": 0.06, "share_of_its_oxygens_on_Hf": 0.62}}, "Si_O_Si_bridges": 45, "oxygens_on_one_Si": 6, "O_O_bonds": 0}, "structure_from_the_learned_potentials": {"cell_angstrom": [10.5, 10.5, 30.0], "elements": "O O O O O O O O O Si O O Si Si O Si Si Si O O O O O O O Si O O O O O Si O O O O O O O O O O Si Si Si O Si O O O Si O O O Si Si O O Si Si Si O Si O Si Si O O Si O Si Si O Hf O O Hf Hf Hf O O Hf Hf O O O O Hf O O O O Hf Hf Hf Hf Hf O O O O Hf Hf O O O Hf O Hf O O O Hf Hf O O Hf O O Hf O Hf O O O Hf Hf O O O O O O Hf O O O O O O O O O O Nb Nb O Nb O O P O O O P O P O O P O O O O Nb O O O O O O O", "tags": "0110111011010100010100100010011100100001110011011111110100010000010011112111221212211112112211111122211222221222112122222212122111112212221211111111111111111111111111111111", "positions_angstrom": [[2.528, 2.356, 7.72], [1.396, 0.085, 11.883], [0.135, 2.229, 12.704], [9.384, 2.866, 5.447], [1.624, 6.246, 13.986], [10.127, 6.366, 11.867], [4.505, 6.432, 14.552], [5.701, 1.542, 8.105], [4.307, 1.725, 10.229], [2.411, 8.678, 9.389], [9.777, 0.232, 5.717], [9.78, 7.95, 9.97], [1.121, 2.605, 8.494], [10.032, 1.504, 14.065], [4.651, 5.591, 5.177], [5.046, 5.304, 8.332], [5.757, 1.38, 6.492], [10.111, 9.494, 9.605], [10.267, 6.33, 7.533], [7.534, 3.67, 12.653], [6.161, 8.542, 7.835], [0.676, 4.146, 8.337], [2.332, 8.64, 13.551], [8.3, 8.687, 6.165], [2.06, 7.514, 8.318], [2.782, 2.344, 6.101], [3.917, 10.408, 12.183], [6.246, 7.569, 5.392], [6.214, 5.723, 7.3], [9.47, 10.418, 10.77], [1.195, 9.748, 9.329], [9.136, 6.641, 10.624], [2.756, 3.814, 5.414], [6.211, 10.37, 6.018], [6.851, 2.386, 10.356], [10.495, 1.789, 7.653], [9.468, 9.701, 8.171], [2.093, 6.323, 6.008], [4.251, 1.66, 5.879], [3.883, 9.171, 8.931], [1.079, 2.161, 10.084], [5.994, 8.755, 10.426], [6.706, 8.83, 6.338], [8.045, 3.649, 6.034], [2.563, 9.483, 12.188], [5.362, 2.115, 12.573], [3.29, 5.213, 5.996], [7.89, 8.986, 12.316], [2.708, 2.28, 12.179], [4.844, 6.672, 9.216], [4.081, 1.5, 11.822], [5.356, 4.009, 9.198], [7.696, 1.076, 12.352], [7.601, 6.78, 11.069], [1.117, 7.121, 7.047], [6.847, 2.371, 11.965], [1.428, 1.684, 5.453], [7.371, 4.934, 5.205], [9.78, 4.975, 8.299], [1.281, 1.707, 11.654], [6.162, 5.963, 5.694], [6.855, 2.518, 6.057], [9.676, 9.382, 6.601], [8.59, 4.231, 7.474], [10.389, 1.69, 6.021], [5.219, 8.257, 9.09], [3.717, 4.89, 7.526], [0.492, 8.458, 6.355], [8.706, 10.361, 12.212], [9.198, 5.318, 9.737], [5.526, 2.425, 9.428], [6.776, 8.053, 11.635], [3.543, 9.181, 24.823], [5.121, 2.616, 16.494], [3.39, 0.303, 21.168], [6.569, 3.027, 17.677], [1.794, 2.781, 24.392], [1.794, 8.03, 24.39], [1.355, 1.4, 17.091], [7.046, 6.74, 24.759], [5.912, 2.598, 20.447], [3.543, 5.366, 23.292], [5.294, 8.029, 24.391], [9.633, 0.007, 13.539], [10.23, 7.892, 19.977], [8.011, 4.996, 16.295], [7.081, 5.416, 21.196], [0.047, 0.116, 23.291], [0.379, 10.14, 17.874], [4.986, 8.439, 19.946], [0.042, 3.931, 24.816], [5.292, 9.496, 23.003], [1.81, 1.553, 20.714], [3.672, 9.893, 19.443], [5.426, 6.594, 20.612], [9.536, 0.49, 19.257], [6.94, 4.014, 19.309], [2.794, 0.132, 16.345], [0.045, 6.742, 24.759], [3.545, 1.491, 24.765], [1.794, 4.245, 23.0], [6.551, 8.899, 18.527], [0.625, 8.106, 18.059], [8.796, 9.5, 22.999], [1.796, 1.518, 22.811], [8.797, 6.771, 22.804], [8.794, 2.779, 24.385], [0.045, 9.183, 24.816], [0.366, 4.266, 19.11], [7.041, 3.929, 24.812], [5.29, 1.517, 22.805], [7.045, 1.49, 24.756], [8.84, 6.545, 20.643], [1.717, 6.839, 20.653], [5.294, 6.768, 22.807], [6.038, 3.434, 15.002], [5.292, 2.78, 24.386], [8.793, 4.248, 22.997], [8.799, 1.52, 22.803], [0.043, 5.365, 23.29], [1.796, 6.767, 22.807], [7.044, 0.113, 23.29], [0.17, 0.43, 20.934], [3.544, 3.932, 24.818], [4.244, 8.912, 15.198], [7.043, 5.365, 23.29], [3.544, 0.114, 23.296], [10.44, 2.138, 18.544], [6.991, 0.21, 21.153], [4.544, 9.356, 17.585], [3.499, 5.996, 21.018], [2.218, 8.495, 19.49], [1.797, 9.494, 22.998], [8.795, 8.032, 24.387], [5.714, 0.459, 19.102], [3.544, 6.74, 24.762], [0.044, 1.49, 24.762], [5.291, 4.246, 22.996], [7.326, 7.603, 19.852], [7.044, 9.181, 24.816], [8.206, 9.841, 18.396], [2.558, 1.05, 18.85], [3.972, 3.912, 17.673], [9.246, 7.524, 14.617], [10.322, 6.304, 13.689], [8.133, 6.812, 16.076], [6.952, 5.958, 14.207], [7.752, 3.921, 14.52], [2.696, 5.5, 16.161], [8.878, 4.85, 19.321], [4.18, 10.02, 16.215], [1.551, 3.441, 20.377], [3.032, 2.88, 15.77], [0.489, 1.424, 15.343], [5.57, 6.175, 13.445], [5.677, 5.455, 19.05], [2.794, 4.118, 16.703], [9.645, 4.747, 14.241], [8.714, 2.314, 14.656], [6.592, 1.257, 20.137], [1.436, 3.658, 17.375], [5.206, 5.143, 12.481], [5.735, 7.617, 12.795], [1.264, 6.06, 18.805], [2.853, 7.384, 14.962], [2.545, 8.36, 10.988], [5.205, 0.641, 15.991], [6.769, 7.788, 16.849], [0.144, 5.553, 21.13], [1.854, 7.946, 16.417], [7.952, 1.798, 19.544], [9.511, 7.196, 17.26]]}, "structure_after_r2SCAN": {"cell_angstrom": [10.5, 10.5, 30.0], "elements": "O O O O O O O O O Si O O Si Si O Si Si Si O O O O O O O Si O O O O O Si O O O O O O O O O O Si Si Si O Si O O O Si O O O Si Si O O Si Si Si O Si O Si Si O O Si O Si Si O Hf O O Hf Hf Hf O O Hf Hf O O O O Hf O O O O Hf Hf Hf Hf Hf O O O O Hf Hf O O O Hf O Hf O O O Hf Hf O O Hf O O Hf O Hf O O O Hf Hf O O O O O O Hf O O O O O O O O O O Nb Nb O Nb O O P O O O P O P O O P O O O O Nb O O O O O O O", "tags": "0110111011010100010100100010011100100001110011011111110100010000010011112111221212211112112211111122211222221222112122222212122111112212221211111111111111111111111111111111", "positions_angstrom": [[2.528, 2.356, 7.72], [1.541, 0.086, 11.848], [0.302, 2.143, 12.778], [9.384, 2.866, 5.447], [2.039, 6.354, 13.58], [10.118, 6.355, 11.898], [4.776, 6.292, 14.682], [5.701, 1.542, 8.105], [4.396, 1.769, 10.232], [2.441, 8.669, 9.391], [9.777, 0.232, 5.717], [9.84, 7.909, 9.946], [1.121, 2.605, 8.494], [10.256, 1.35, 14.126], [4.651, 5.591, 5.177], [5.046, 5.304, 8.332], [5.757, 1.38, 6.492], [10.144, 9.462, 9.592], [10.267, 6.33, 7.533], [7.795, 3.599, 12.634], [6.161, 8.542, 7.835], [0.676, 4.146, 8.337], [2.586, 8.791, 13.6], [8.3, 8.687, 6.165], [2.06, 7.514, 8.318], [2.782, 2.344, 6.101], [4.078, 10.432, 12.128], [6.246, 7.569, 5.392], [6.214, 5.723, 7.3], [9.539, 10.364, 10.784], [1.224, 9.734, 9.32], [9.17, 6.621, 10.624], [2.756, 3.814, 5.414], [6.211, 10.37, 6.018], [6.953, 2.394, 10.337], [10.495, 1.789, 7.653], [9.468, 9.701, 8.171], [2.093, 6.323, 6.008], [4.251, 1.66, 5.879], [3.903, 9.171, 8.914], [1.131, 2.174, 10.097], [5.981, 8.721, 10.468], [6.706, 8.83, 6.338], [8.045, 3.649, 6.034], [2.725, 9.518, 12.166], [5.503, 2.139, 12.56], [3.29, 5.213, 5.996], [7.934, 8.953, 12.324], [2.829, 2.294, 12.183], [4.841, 6.669, 9.217], [4.212, 1.534, 11.82], [5.415, 4.022, 9.19], [7.799, 1.038, 12.344], [7.625, 6.776, 11.012], [1.117, 7.121, 7.047], [6.995, 2.36, 11.952], [1.428, 1.684, 5.453], [7.371, 4.934, 5.205], [9.78, 4.975, 8.299], [1.406, 1.706, 11.657], [6.162, 5.963, 5.694], [6.855, 2.518, 6.057], [9.676, 9.382, 6.601], [8.59, 4.231, 7.474], [10.389, 1.69, 6.021], [5.232, 8.252, 9.102], [3.717, 4.89, 7.526], [0.492, 8.458, 6.355], [8.79, 10.309, 12.232], [9.233, 5.286, 9.753], [5.612, 2.444, 9.426], [6.817, 8.02, 11.648], [4.0, 9.039, 24.853], [5.41, 2.596, 16.477], [3.814, 0.134, 21.183], [6.781, 2.882, 17.755], [2.251, 2.638, 24.422], [2.252, 7.887, 24.42], [1.735, 1.217, 17.113], [7.503, 6.598, 24.789], [6.398, 2.397, 20.516], [4.0, 5.223, 23.322], [5.751, 7.886, 24.421], [9.754, -0.094, 13.535], [10.644, 7.726, 19.973], [8.38, 4.849, 16.277], [7.529, 5.244, 21.224], [0.505, -0.027, 23.322], [0.779, 9.922, 17.943], [5.403, 8.246, 19.937], [0.499, 3.789, 24.846], [5.75, 9.353, 23.033], [2.224, 1.383, 20.721], [4.106, 9.736, 19.465], [5.868, 6.426, 20.648], [9.966, 0.245, 19.356], [7.361, 3.83, 19.37], [3.072, -0.157, 16.391], [0.502, 6.599, 24.789], [4.002, 1.349, 24.795], [2.252, 4.102, 23.031], [6.968, 8.718, 18.541], [1.057, 7.899, 18.091], [9.253, 9.357, 23.029], [2.253, 1.376, 22.841], [9.254, 6.628, 22.835], [9.251, 2.636, 24.415], [0.502, 9.04, 24.847], [0.809, 4.089, 19.223], [7.498, 3.787, 24.842], [5.748, 1.374, 22.835], [7.502, 1.347, 24.786], [9.27, 6.368, 20.666], [2.189, 6.676, 20.682], [5.751, 6.625, 22.837], [6.387, 3.336, 14.993], [5.749, 2.637, 24.416], [9.25, 4.106, 23.028], [9.257, 1.377, 22.833], [0.501, 5.222, 23.32], [2.254, 6.624, 22.837], [7.501, -0.029, 23.32], [0.62, 0.21, 21.018], [4.001, 3.79, 24.848], [4.618, 8.822, 15.165], [7.5, 5.222, 23.32], [4.001, -0.028, 23.326], [10.941, 1.902, 18.752], [7.536, 0.043, 21.164], [4.968, 9.23, 17.568], [3.944, 5.835, 21.07], [2.658, 8.317, 19.503], [2.254, 9.351, 23.029], [9.252, 7.889, 24.417], [6.151, 0.258, 19.174], [4.001, 6.598, 24.792], [0.501, 1.348, 24.792], [5.749, 4.104, 23.026], [7.742, 7.389, 19.844], [7.502, 9.038, 24.846], [8.626, 9.635, 18.448], [3.009, 0.887, 18.847], [4.266, 4.154, 17.244], [9.684, 7.369, 14.64], [10.702, 6.179, 13.626], [8.562, 6.672, 16.095], [7.244, 5.913, 14.228], [8.099, 3.835, 14.496], [2.497, 5.072, 15.657], [9.306, 4.669, 19.355], [4.514, 9.895, 16.227], [2.067, 3.291, 20.443], [3.219, 2.492, 15.911], [0.708, 1.199, 15.407], [5.833, 6.066, 13.538], [6.034, 5.212, 19.136], [2.931, 3.942, 16.506], [10.012, 4.615, 14.18], [8.963, 2.194, 14.71], [7.07, 1.068, 20.152], [1.752, 3.471, 17.452], [5.452, 5.011, 12.604], [5.848, 7.502, 12.843], [1.725, 5.875, 18.846], [3.165, 7.376, 14.808], [2.633, 8.364, 10.994], [5.435, 0.599, 16.003], [7.196, 7.636, 16.848], [0.588, 5.393, 21.148], [2.236, 7.662, 16.352], [8.388, 1.619, 19.484], [9.923, 7.014, 17.297]]}, "run_times": ["melt and quench of 2 cells with the learned potential PET-MAD, 64 runs (172 atoms): 2,159 to 6,848 s each on 4 vCPUs (AMD EPYC, Intel Xeon).", "r²SCAN relaxation, 127 runs (172 atoms): 137 to 785 s each on 16 vCPUs (AMD EPYC, Intel Xeon).", "HSE06 single point, 4 runs (172 atoms): 536 to 922 s each on 16 vCPUs (AMD EPYC, Intel Xeon)."]}